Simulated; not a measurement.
{"formula": "IrSbP", "space_group": "P2_1/c", "property": "point defect", "of": {"defect": "P vacancy"}, "method": {"name": "r²SCAN supercell at one k-point, searched from several starting structures in PBEsol, corrected for its size, and set against HSE06's band edges", "program": "VASP 6.6.1, with our DFT code for the band edges and the permittivity, and pydefect 0.10.1 for the correction"}, "notes": ["Charges from +3 to −3 were calculated, in a supercell of 72 atoms whose images lie 11.7 Å apart. There, at one mean-value k-point, away from Γ, VASP relaxed 14 defect structures with PBEsol, and then, with r²SCAN, the best at each charge that the defect held. A relaxation stops, often at its first step in the second functional, once it is predicted to gain under 4 meV more in the first or 8 meV in the second, and that gain is counted. One that runs out of steps may have up to 50 meV left. The size correction (after Kumagai and Oba) uses a static permittivity of 24 to 25 by axis.", "This method has missed carriers that trap themselves on low-spin Co in its oxides, so it may miss one on Ir here, and a level near a band edge may in truth be deeper."], "caution": "Some of these results are doubtful; see the notes after them.", "structure": {"cell": {"a": 6.246, "b": 6.19, "c": 6.265, "beta": 112.44}, "sites": [["Ir", "4e", 0.2058, 0.0168, 0.2018], ["Sb", "4e", 0.3434, 0.623, 0.1372], ["P", "4e", 0.1487, 0.136, 0.8254]], "relaxed_in": "r²SCAN", "starting_structure": "a calculated one from the Alexandria database"}, "values": {"host_band_gap_eV": 1.46, "stable_charges": [0, -1], "further_charges_may_be_stable": true, "transition_levels": [{"charges": "0/-1", "above_valence_band_eV": 0.11, "below_conduction_band_eV": 1.35, "kind": "probably a shallow acceptor"}], "formation_energy_with_fermi_level_at_valence_band_top_eV": {"0": 2.63, "-1": 2.73}, "formation_energy_with_fermi_level_in_mid_gap_eV": 2.0, "growth_for_these_energies": {"favours_the_defect": "most", "chemical_potentials_from_elements_at_0_K_eV": {"P": -1.23}, "in_equilibrium_with": ["solid IrSb₂ from the Materials Project", "solid Ir₂P from the Materials Project"]}, "opposite_growth": {"chemical_potentials_from_elements_at_0_K_eV": {"P": -0.8}, "in_equilibrium_with": ["solid IrP₂ from the Materials Project", "solid IrSb₃ from the Materials Project"], "adds_to_formation_energy_eV": 0.42}, "unpaired_electrons": {"0": 1, "-1": 0}}, "ground_state": {"method": "r²SCAN", "program": "our DFT code", "energy_above_hull_meV_per_atom": 0, "magnetic_order": "none"}, "notes_on_the_results": {"notes": ["Aligned by the mean electrostatic potential, HSE06's valence-band top lies 0.22 eV below r²SCAN's, and its conduction-band bottom 0.14 eV above r²SCAN's, whose gap is 1.10 eV with the supercell's settings. These values leave out spin–orbit coupling, which narrows the ground state's gap by 0.05 eV. Unless it is said below, a deep level stays put while those edges move, so its depth changes by that edge's shift.", "At a charge of 0 the hole has a wide orbital made of the band's own states, so that hole's energy is counted from the valence-band top, and moves with it from r²SCAN to HSE06.", "At a charge of 0, with one unpaired electron and 44% of the atoms' spin on two Ir and one P, its 3 nearest Ir (at first 2.36 Å away) move about 0.1 Å outwards, and its nearest Sb (at first 2.56 Å away) moves about 0.45 Å inwards. At a charge of −1, its 3 nearest Ir (at first 2.36 Å away) move about 0.15 Å outwards, and its nearest Sb (at first 2.56 Å away) moves about 0.4 Å inwards.", "These further numbers aren't settled. A state at a charge of −2 isn't counted, since a carrier is too loosely held for this method to be trusted on its energy. If it is counted, then by r²SCAN's own states, at +1, 0, −1, −2 and −3, (−1/−2) lies 0.13 eV below the conduction-band bottom. A carrier in a wide orbital is counted from its band edge there, and moves with it from r²SCAN to HSE06. The energy of so spread an electron depends on the cell. At its one k-point, the perfect crystal's lowest empty level lies 0.03 eV above the conduction-band bottom.", "The charge +1 would be stable if its energy weren't taken to move with the valence-band top from r²SCAN to HSE06. In our runs HSE06 gave about two thirds of such defects a positive charge, so any level near that band may be wrong, and +1 may be stable.", "With the Fermi level at the valence-band top, the formation energy is 2.66 eV at a charge of +1. By these runs that charge is never stable, and in a larger cell the defect may not keep it.", "The level (0/−1) is probably shallow, since nearly all of its depth is the correction for the cell's size.", "The remaining notes are on the crystal's structure and ground state.", "Without spin–orbit coupling, a narrow gap in r²SCAN of a compound of Sb, Te, Hg or Tl can be too wide as well as too narrow."], "on_the_method": {"known_error": "This sort of defect wasn't checked systematically, but donors' levels deeper than 0.1 eV were 0.4 eV from measured ones on average, and anion vacancies' 0.6 eV; formation energies were 0.5 eV off for Schottky and Frenkel pairs, nearly all in halides, and a like calculation of neutral oxygen vacancies was 0.8 eV off."}}, "run_times": {"this_property": ["Our DFT code, r²SCAN single point (12 atoms, 48 k-points): 11 s on 4 vCPUs (Intel Xeon).", "Our DFT code, HSE06 single point with band energies (12 atoms, 72 k-points, bands at 7 k-points): 3.3 min on 16 vCPUs (AMD EPYC).", "Our DFT code, r²SCAN single point with band energies (12 atoms, 96 k-points, bands at 4 k-points): 18 s on 4 vCPUs (AMD EPYC).", "Our DFT code, r²SCAN DFPT Γ-point phonons, permittivity and Born charges with their ground state (12 atoms, 5×5×5 k-mesh, further k-points of its own for the field's response): 1.9 min on 16 vCPUs (AMD EPYC).", "pydefect, finite-size charge corrections, 16 runs: 1 to 3 s each on 4 vCPUs (AMD EPYC), summing to 31 s.", "Its runs, timed or not, include those on the perfect crystal, and any on an element, but not those behind its hull of competing phases."]}}